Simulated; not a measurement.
{"formula": "Sr2SnSbS5", "space_group": "Cmc2_1", "property": "electric field gradients and quadrupole couplings", "method": {"name": "r²SCAN+rVV10", "program": "dft", "known_error": "In our tests on 74 crystals, 83 quadrupole couplings of various elements lay typically 10% from the measured ones, and within 25% four times in five, though small ones can be far off."}, "notes": ["The gradients are for atoms at rest. Vzz is the tensor's principal value of largest size. A coupling is the size of eQVzz/h, for the isotope's tabulated quadrupole moment Q (Stone, IAEA, INDC(NDS)-0833, 2021). A site's number counts its element's sites in the structure's order.", "Spin–orbit coupling is left out, which can move the gradients at and beside Sn and Sb. In our tests it moved some heavy elements' by next to nothing, and Bi's in Bi₂Se₃ by over half."], "caution": "Some of these results are doubtful; see the notes after them.", "structure": {"cell": {"a": 4.349, "b": 17.538, "c": 11.864}, "sites": [["Sr", "4a", 0, 0.1127, 0], ["Sr", "4a", 0, 0.1275, 0.3783], ["Sn", "4a", 0, 0.4432, 0.2324], ["Sb", "4a", 0, 0.2199, 0.6599], ["S", "4a", 0, 0.0387, 0.6375], ["S", "4a", 0, 0.2832, 0.0212], ["S", "4a", 0, 0.3149, 0.327], ["S", "4a", 0, 0.3588, 0.6852], ["S", "4a", 0, 0.4946, 0.9155]], "relaxed_in": "r²SCAN+rVV10", "starting_structure": "a calculated one from the Alexandria database"}, "values": {"sites": {"Sr1": {"Vzz_1e21_V_per_m2": -3.67, "asymmetry": 0.79, "isotope": "87Sr", "quadrupole_coupling_size_MHz": 27.1, "highest_NQR_line_MHz": 4.27}, "Sr2": {"Vzz_1e21_V_per_m2": -3.53, "asymmetry": 0.56, "isotope": "87Sr", "quadrupole_coupling_size_MHz": 26.1, "highest_NQR_line_MHz": 4.23}, "Sn": {"Vzz_1e21_V_per_m2": -9.85, "asymmetry": 0.74}, "Sb": {"Vzz_1e21_V_per_m2": 17.3, "asymmetry": 0.55, "Vzz_axis": "along a", "isotope": "121Sb", "quadrupole_coupling_size_MHz": 227, "highest_NQR_line_MHz": 64.7}, "S1": {"Vzz_1e21_V_per_m2": 14.4, "asymmetry": 0.27, "isotope": "33S", "quadrupole_coupling_size_MHz": 24.2, "highest_NQR_line_MHz": 12.2}, "S2": {"Vzz_1e21_V_per_m2": 10.2, "asymmetry": 0.88, "isotope": "33S", "quadrupole_coupling_size_MHz": 17.2, "highest_NQR_line_MHz": 9.62}, "S3": {"Vzz_1e21_V_per_m2": 7.18, "asymmetry": 0.31, "isotope": "33S", "quadrupole_coupling_size_MHz": 12.1, "highest_NQR_line_MHz": 6.13}, "S4": {"Vzz_1e21_V_per_m2": 10.7, "asymmetry": 0.04, "isotope": "33S", "quadrupole_coupling_size_MHz": 18.0, "highest_NQR_line_MHz": 9.02}, "S5": {"Vzz_1e21_V_per_m2": 10.7, "asymmetry": 0.28, "isotope": "33S", "quadrupole_coupling_size_MHz": 17.9, "highest_NQR_line_MHz": 9.08}}}, "ground_state": {"method": "r²SCAN+rVV10", "program": "dft", "energy_above_hull_meV_per_atom": 92, "magnetic_order": "none"}, "notes_on_the_results": {"notes": ["By Löwdin's projections, Sb's p orbital along the axis of Vzz holds 0.72 electrons, and the two across it 0.82 each on average. These counts move charge from anions to cations, so they compare only between sites with like neighbours, and to about 0.03 electron. In our tests an imbalance of under 0.2 electron followed the gradient poorly.", "At Sr1, Sr2, Sn, S1, S2, S3, S4 and S5, a coarser mesh of k-points may change the gradient by up to a quarter, or by 0.04 × 10²¹ V/m² where it is small.", "Where the asymmetry is near 1, Vzz's sign and axis say little."]}, "run_times": {"this_property": ["r²SCAN+rVV10 single point with electric field gradients, 2 runs (18 atoms): 24 s (240 k-points) and 48 s (450 k-points) on 16 vCPUs (AMD EPYC).", "r²SCAN+rVV10 single point (18 atoms, 240 k-points): 33 s on 16 vCPUs (AMD EPYC).", "Together these used 28 vCPU-minutes."]}}